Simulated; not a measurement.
{"formula": "AgAlSnSe4", "space_group": "Imma", "property": "elastic stiffness", "method": {"name": "r²SCAN, from the stresses under strains of about 1% with the atoms relaxed, at 0 K", "program": "dft", "known_error": "In our tests of r²SCAN on semiconductors and insulators without moments, the bulk modulus was typically 6% from the measured one (167 crystals), and the shear modulus 4%, mostly too high (57). The strained cells have tetrahedra with Blöchl's correction."}, "notes": ["The constants are the independent ones, in Voigt's notation, with x along a and y in the plane of a and b.", "The first three moduli are a polycrystal's, as Hill's means of Reuss's and Voigt's bounds, and they give the sound speeds and the Debye temperature. The hydrostatic bulk modulus is a single crystal's, in the limit of zero pressure. The minimum conductivity is Cahill's estimate of what vibrations alone would carry in the same solid fully disordered, at high temperature, and isn't the crystal's.", "An elastically stable crystal can still have unstable vibrations.", "The values leave out spin–orbit coupling.", "The remaining notes are on the crystal's structure and ground state.", "r²SCAN puts Cu's and Ag's filled d levels too high, so such a compound's gap is typically 0.6 to 1.1 eV too narrow, and can close."], "structure": {"cell": {"a": 7.698, "b": 7.951, "c": 11.026}, "sites": [["Ag", "4e", 0, 0.25, 0.6412], ["Al", "4c", 0.25, 0.25, 0.25], ["Sn", "4a", 0, 0, 0], ["Se", "8h", 0, 0.032, 0.2444], ["Se", "8i", 0.2415, 0.25, 0.014]], "relaxed_in": "r²SCAN", "starting_structure": "a calculated one from the Alexandria database"}, "values": {"bulk_modulus_GPa": 64.5, "shear_modulus_GPa": 23.0, "young_modulus_GPa": 61.6, "poisson_ratio": 0.34, "elastically_stable": true, "elastic_constants_GPa": {"C11": 96.3, "C12": 32.9, "C13": 53.6, "C22": 114, "C23": 59.3, "C33": 80.5, "C44": 36.3, "C55": 34.6, "C66": 11.5}, "density_g_per_cm3": 5.6, "hydrostatic_bulk_modulus_GPa": 64.3, "bulk_modulus_bounds_GPa": [64.3, 64.7], "shear_modulus_bounds_GPa": [19.8, 26.2], "universal_anisotropy_index": 1.6, "bulk_over_shear_modulus": 2.81, "young_moduli_along_x_y_z_GPa": [60.0, 69.7, 34.3], "linear_compressibilities_along_x_y_z_per_TPa": [5.98, 4.3, 5.27], "longitudinal_sound_speed_km_per_s": 4.12, "transverse_sound_speed_km_per_s": 2.02, "mean_sound_speed_km_per_s": 2.27, "debye_temperature_K": 234, "minimum_lattice_thermal_conductivity_W_per_m_K": 0.54}, "ground_state": {"method": "r²SCAN", "program": "dft", "energy_above_hull_meV_per_atom": 33, "magnetic_order": "none"}, "notes_on_the_results": {"notes": ["The remaining notes are on the crystal's structure and ground state.", "Another structure of this formula, one from the Materials Project in space group I-4, lies 29 meV per atom below the crystal."]}, "run_times": {"this_property": ["r²SCAN relaxation in a fixed cell for the elastic constants, 7 runs (14 atoms, 9×9×9 k-mesh): from 34 s to 1.7 min (both of those: 4 steps) on 16 vCPUs, summing to 8.4 min.", "r²SCAN single point for the elastic constants (14 atoms, 9×9×9 k-mesh): 36 s on 16 vCPUs (Intel Xeon).", "Together these used 2.4 vCPU-hours."]}}